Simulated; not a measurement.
{"formula": "Li4Al3Ge3O12Br", "space_group": "P-43n", "property": "lattice thermal conductivity", "of": {"temperature_K": 300}, "method": {"name": "the phonons' Boltzmann equation with three-phonon, four-phonon and isotope scattering, and wave-like tunnelling between branches, on forces from r²SCAN", "program": "The DFT code, phono3py 4.13 and FourPhonon 1.3, with our own scripts for the force constants", "known_error": "In our test of r²SCAN near 300 K on 44 crystals that are bonded in three dimensions, it lay typically 13% above single crystals' measured values and 50% above polycrystals', and one in ten was off by a factor of 2."}, "notes": ["The crystal is taken as perfectly ordered, and any mixing of its elements on one kind of site, as in a solid solution, would usually lower the conductivity, and greatly if their masses differ widely.", "The conductivity is a mean over directions, for the perfect lattice as it is at 0 K, whether or not that survives to this temperature.", "The force constants were fitted to the forces in 32 randomly displaced supercells, with Born charges found by perturbation theory with r²SCAN.", "The strongest bonds set the cubic forces' share, which says little of a loosely held atom.", "The carriers' medians are weighted by the heat that each mode carries, and that of the free path needn't be the product of the other two. These medians follow whichever modes still carry the heat, so more scattering can raise them.", "Branches are counted from the lowest at each wavevector.", "The phonons' mesh has 125 wavevectors, and a listed mode's share of the heat is that of all its equivalent wavevectors together. The modes nearest Γ also stand for the longer waves that the mesh misses, so their shares, and those of the lowest frequencies, depend on the mesh.", "Tunnelling between branches is in the conductivity, and is left out of the shares of the heat and of the medians.", "Wavevectors q are in the reciprocal axes of the conventional cell.", "The remaining notes are on the crystal's structure and ground state.", "The gap in r²SCAN is typically 20 to 30% too narrow, by our tests."], "values": {"conductivity_W_per_m_K": 7.1, "isotopically_pure_conductivity_W_per_m_K": 7.1, "conductivity_in_100_nm_grains_W_per_m_K": 3.5, "frequency_below_which_heat_is_carried_in_100_nm_grains_cm-1": {"50%": 58, "90%": 161}, "percent_of_heat_by_the_lowest_three_branches_in_100_nm_grains": 57, "lattice_thermal_diffusivity_mm2_per_s": 3.4, "isochoric_heat_capacity_MJ_per_m3_K": 2.07, "heat_carriers": {"median_free_path_nm": 110, "median_speed_km_per_s": 2.9, "median_lifetime_ps": 34, "percent_of_heat_capacity_that_carries_half_the_heat": 0.43}, "frequency_below_which_heat_is_carried_cm-1": {"50%": 38, "90%": 116}, "percent_of_heat_by_frequency_cm-1": {"0 to 40": 55, "40 to 60": 22, "60 to 80": 3, "80 to 100": 5, "100 to 120": 6, "120 to 140": 3, "140 to 160": 1, "over 160": 5}, "percent_of_heat_by_branch": {"1": 37, "2": 32, "3": 9, "4": 0, "5": 0, "6": 0, "7 to 138": 22}, "modes_that_carry_the_most_heat": [{"branch": 2, "at": "q = (1/5, 0, 0)", "equivalent_wavevectors": 6, "frequency_cm-1": 27, "speed_km_per_s": 3.4, "lifetime_ps": 120, "percent_of_heat": 12.6}, {"branch": 1, "at": "q = (1/5, 0, 0)", "equivalent_wavevectors": 6, "frequency_cm-1": 27, "speed_km_per_s": 3.4, "lifetime_ps": 120, "percent_of_heat": 12.6}, {"branch": 2, "at": "q = (1/5, 1/5, 0)", "equivalent_wavevectors": 12, "frequency_cm-1": 38, "speed_km_per_s": 3.1, "lifetime_ps": 68, "percent_of_heat": 9.7}, {"branch": 1, "at": "q = (1/5, 1/5, 0)", "equivalent_wavevectors": 12, "frequency_cm-1": 27, "speed_km_per_s": 2.5, "lifetime_ps": 83, "percent_of_heat": 7.5}, {"branch": 1, "at": "q = (2/5, 1/5, 0)", "equivalent_wavevectors": 24, "frequency_cm-1": 48, "speed_km_per_s": 2.9, "lifetime_ps": 31, "percent_of_heat": 5.9}, {"branch": 3, "at": "q = (1/5, 0, 0)", "equivalent_wavevectors": 6, "frequency_cm-1": 40, "speed_km_per_s": 5.0, "lifetime_ps": 21, "percent_of_heat": 4.6}, {"branch": 1, "at": "q = (1/5, 1/5, 1/5)", "equivalent_wavevectors": 8, "frequency_cm-1": 38, "speed_km_per_s": 2.7, "lifetime_ps": 62, "percent_of_heat": 4.0}, {"branch": 2, "at": "q = (1/5, 1/5, 1/5)", "equivalent_wavevectors": 8, "frequency_cm-1": 38, "speed_km_per_s": 2.7, "lifetime_ps": 62, "percent_of_heat": 4.0}], "heat_capacity_weighted_anharmonic_linewidth_percent_of_frequency": 1.6, "cubic_forces_at_classical_thermal_displacements_percent_of_harmonic": 16, "four_phonon_percent_of_heat_carrying_phonons_scattering": 7, "tunnelling_percent_of_conductivity": 8}, "structure": {"cell": {"a": 8.645}, "sites": [["Li", "8e", 0.1791, 0.1791, 0.1791], ["Al", "6c", 0.25, 0.5, 0], ["Ge", "6d", 0.25, 0, 0.5], ["O", "24i", 0.0971, 0.3621, 0.6384], ["Br", "2a", 0, 0, 0]], "relaxed_in": "r²SCAN", "starting_structure": "a calculated one from the Materials Project"}, "ground_state": {"method": "r²SCAN", "program": "dft", "energy_above_hull_meV_per_atom": 2, "magnetic_order": "none"}, "notes_on_the_results": {"notes": ["The conductivity would be 7% higher without four-phonon scattering, and unchanged in the relaxation-time approximation.", "Our own correction for the longest sound waves, which phono3py's mesh samples poorly, gives 20% of the conductivity.", "The grains' walls are taken to scatter every phonon. The conductivity in grains includes 0.54 W/(m K) of tunnelling, which was calculated again with the walls' scattering added to the modes' widths.", "Tunnelling isn't calculated again for the mean values without four-phonon scattering and with one isotope of each element, but is held at 0.56 W/(m K).", "By the fitted force constants, the lowest optical mode at Γ is 69 cm⁻¹, with 97% of its kinetic energy on Br; and the lowest mode of the waves that double the cell, at X, is 60 cm⁻¹, moving the atoms mostly across the wavevector, with 54% of its kinetic energy on Br, 21% on Ge and 17% on O. A mode can be low because its atoms are heavy, so these shares needn't show which atom is held most loosely.", "A separate calculation of its harmonic spectrum, by frozen waves, found no imaginary mode at its own wavevectors."]}, "run_times": {"this_property": ["Drawing of randomly displaced supercells: 5 s on 4 vCPUs (AMD EPYC).", "r²SCAN single point, 36 runs: from 9 s (138 atoms, 1 k-point) to 54 s (230 atoms, 4 k-points) on 16 vCPUs (AMD EPYC), summing to 13 min.", "r²SCAN DFPT permittivity and Born charges with their ground state (46 atoms, 3×3×3 k-mesh, further k-points of its own for the field's response): 31 s on 16 vCPUs (AMD EPYC).", "phono3py and FourPhonon, phonon Boltzmann transport with three-phonon scattering and randomly sampled four-phonon processes, after a fit of force constants to given forces (46 atoms, 125 three-phonon q-points): 4.2 min on 16 vCPUs (Intel Xeon).", "Together these used 4.8 vCPU-hours."]}}